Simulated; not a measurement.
{"formula": "LaZn2", "space_group": "Imma", "property": "surface energy and work function", "of": {"face": "(1 0 1)", "terminations": ["La, with La at 0.34 Å beneath it as cut", "2 Zn, with 2 Zn at 1.30 Å beneath it as cut"]}, "method": {"name": "r²SCAN on a slab", "program": "dft", "known_error": "In our r²SCAN tests, work functions were 0.2 eV too low on average and up to 0.7 (37 faces of 16 crystals), and five elements' mean surface energies within 21% of measurement; compounds' are untested."}, "notes": ["The surface stress is rough: in our test on one face of a metal, it went from 0.8 to 1.9 N/m with the mesh and the thickness.", "The cut breaks 35.8 La–Zn (3.14 to 3.46 Å), 6.0 Zn–Zn (2.67 Å) and 3.0 La–La (3.88 Å) bonds per nm², for the two new faces together.", "The slab's two sides differ, so its energy and stress are their means, and any pair of numbers is in the order of the terminations.", "The slab is bare and stoichiometric. A learned potential (PET-OMat) chose its cut and starting positions, from which r²SCAN relaxed it, with its middle held. A reconstruction may have been missed, and no other thickness was tried."], "caution": "The crystal's structure or ground state is in some doubt; see the notes after the results.", "structure": {"cell": {"a": 4.67, "b": 7.611, "c": 7.466}, "sites": [["La", "4e", 0, 0.25, 0.0425], ["Zn", "8h", 0, 0.0632, 0.6636]], "relaxed_in": "r²SCAN", "starting_structure": "a calculated one from the Materials Project", "slab": {"atoms": 24, "thickness_A": 15.8, "surface_cell": {"a": 5.82, "b": 5.82, "gamma": 81.7}}}, "values": {"mean_surface_energy_J_per_m2": 1.16, "work_function_eV": [2.46, 3.77], "mean_tensile_surface_stress_averaged_over_directions_N_per_m": 0.1, "outer_atoms_move_out_from_slab_middle_A": [{"La": -0.17}, {"Zn": -0.38}]}, "ground_state": {"method": "r²SCAN", "program": "dft", "energy_above_hull_meV_per_atom": 0, "magnetic_order": "none"}, "notes_on_the_results": {"notes": ["Another cut of this face gives 1.18 J/m², as the mean of its two sides.", "The remaining notes are on the crystal's structure and ground state.", "Learned potentials relaxed some other structures of this formula and put them higher, and DFT didn't calculate them, so one may still be lower."]}, "run_times": {"this_property": ["The learned potential PET-OMat, first guess at the structure, which DFT may not use (6 atoms): 9 s on 4 vCPUs (Intel Xeon).", "The learned potential PET-OMat, screening and relaxations of candidate slabs, 3 runs (at most 112 atoms): from 30 s (1 face) to 2.6 min (12 faces) on 16 vCPUs, summing to 3.8 min.", "r²SCAN relaxation in a fixed cell, 4 runs (cell with vacuum): from 27 s (18 atoms, 64 k-points, 5 steps) to 3.4 min (48 atoms, 28 k-points, 4 steps) on 16 vCPUs (AMD EPYC), summing to 6.2 min.", "r²SCAN single point, 8 runs: from 12 s (6 atoms, 1,700 k-points) to 4.8 min (48 atoms, 50 k-points, cell with vacuum) on 16 vCPUs (AMD EPYC), summing to 9.9 min.", "Together these used 5.3 vCPU-hours.", "These runs were for 4 cuts of its faces together."]}}